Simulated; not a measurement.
{"formula": "SrBiBS4", "space_group": "C2/m", "property": "band gap", "method": {"name": "HSE06, without phonons or spin–orbit coupling, but for the values that name the coupling", "program": "dft", "known_error": "In our tests on 56 compounds of Tl, Pb or Bi, HSE06 without spin–orbit coupling missed the measured gap by 0.5 eV on average, and was usually too wide."}, "notes": ["HSE06's band edges were sought on its k-mesh, at points where the ground state's bands lie at or near their edges, and where its own levels pointed to a narrower gap. So a place that symmetry doesn't fix is usually taken from those bands, and is only rough.", "The change that spin–orbit coupling makes to the gap is from HSE06 made self-consistent with it.", "In our tests on 16 gaps under 4 eV, HSE06 with the coupling was 0.2 eV narrower than measured on average, and it can be 1 eV narrower in an ionic crystal.", "Coordinates of k are in the reciprocal axes of the conventional cell."], "structure": {"cell": {"a": 14.269, "b": 6.168, "c": 7.489, "beta": 102.11}, "sites": [["Sr", "4i", 0.1836, 0, 0.1862], ["Bi", "4i", 0.4605, 0, 0.2421], ["B", "4i", 0.1058, 0, 0.6533], ["S", "4i", 0.0343, 0, 0.8241], ["S", "4i", 0.3383, 0, 0.9432], ["S", "8j", 0.1411, 0.2518, 0.5661]], "relaxed_in": "r²SCAN+rVV10", "starting_structure": "a calculated one, made by putting other elements into a structure from the Materials Project or the Crystallography Open Database and relaxing it with the learned potential PET-OMat"}, "values": {"band_gap_eV": 2.38, "gap_type": "indirect", "valence_top_at": "zone-boundary point k = (1, 0, 0)", "conduction_bottom_at": "near k = (0.58, 0.49, −0.34)", "least_direct_gap_eV": 2.55, "least_direct_gap_at": "zone-boundary point k = (1, 0, 0)", "band_gap_with_spin_orbit_eV": 2.07, "least_direct_gap_with_spin_orbit_eV": 2.32}, "ground_state": {"method": "r²SCAN+rVV10", "program": "dft", "energy_above_hull_meV_per_atom": 19, "band_gap_eV": 1.95, "band_gap_with_spin_orbit_eV": 1.65, "magnetic_order": "none"}, "run_times": {"this_property": ["HSE06 single point with band energies, 2 runs (14 atoms): 14 s (15 k-points, bands at 3 k-points) and 32 s (36 k-points, bands at 7 k-points) on 16 vCPUs (AMD EPYC).", "HSE06+SOC single point with band energies (14 atoms, 15 k-points, bands at 3 k-points): 99 s on 16 vCPUs (AMD EPYC).", "Together these used 39 vCPU-minutes."]}}